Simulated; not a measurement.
{"formula": "TlCr5S8", "space_group": "C2/m", "property": "relaxed structure and formation energy", "method": {"name": "r²SCAN", "program": "our DFT code", "known_error": "On compounds other than oxides and halides in our tests, it missed measured formation enthalpies by 0.06 eV per atom and volumes by 1.6% on average. Its competing phases and elements may have used any of our builds. Put on one zero, their energies agreed within 0.13 meV per atom in nine of ten, but about one magnetic run in fifty ended in another state."}, "notes": ["The values with spin–orbit coupling rest on a further run, with no atom moved and the spins started along c. All the others leave it out. In our tests on six compounds, our DFT code and VASP differed by 0.01 eV per atom on average in the coupling's effect on the formation energy.", "The hull is built from a list of measured and predicted phases of these elements, in the same method. Most of those were relaxed by a learned potential and then loosely by DFT, which in a few left the potential's cell as it was.", "In our tests the cohesive energies of 22 transition metals missed by 0.4 eV per atom on average, and a compound carries its elements' errors in proportion.", "Without spin–orbit coupling, which lowers free atoms of Tl, Pb, Bi and Po, the cohesive energy is too high.", "A label such as Cr1 counts that element's sites, in the structure's order.", "The formation energy is relative to hcp Tl, antiferromagnetic bcc Cr and orthorhombic S₈.", "Its gap is called direct or indirect in the zone of the magnetic cell, which is twice as large as the crystal's primitive cell and folds its bands.", "r²SCAN can choose the wrong magnetic order, or give one to a crystal that really has none."], "caution": "Some of these results are doubtful; see the notes after them.", "structure": {"cell": {"a": 17.769, "b": 3.48, "c": 8.686, "beta": 104.87}, "sites": [["Tl", "2a", 0, 0, 0], ["Cr", "2d", 0, 0.5, 0.5], ["Cr", "4i", 0.1573, 0, 0.4794], ["Cr", "4i", 0.2051, 0, 0.8326], ["S", "4i", 0.0745, 0, 0.6547], ["S", "4i", 0.2615, 0, 0.3448], ["S", "4i", 0.3292, 0, 0.0138], ["S", "4i", 0.4142, 0, 0.6737]], "relaxed_in": "r²SCAN", "before_relaxation": {"source": "a calculated one from the Materials Project", "space_group": "C2/m", "cell": {"a": 17.995, "b": 3.484, "c": 8.704, "beta": 105.24}, "sites": [["Tl", "2a", 0, 0, 0], ["Cr", "2d", 0, 0.5, 0.5], ["Cr", "4i", 0.1582, 0, 0.4721], ["Cr", "4i", 0.2039, 0, 0.8351], ["S", "4i", 0.0768, 0, 0.6483], ["S", "4i", 0.2626, 0, 0.3448], ["S", "4i", 0.3288, 0, 0.0119], ["S", "4i", 0.4156, 0, 0.6741]]}}, "values": {"formation_energy_eV_per_atom": -1.015, "energy_above_hull_meV_per_atom": 0, "cohesive_energy_eV_per_atom": 4.1, "band_gap_eV": 1.08, "gap_is_direct": false, "least_direct_gap_eV": 1.31, "density_g_per_cm3": 4.61, "volume_Å3_per_atom": 18.54, "magnetic_order": "antiferromagnetic", "kind_of_order_is_decided_in_this_method": true, "net_moment_μB_per_formula_unit": 0.0, "formation_energy_with_spin_orbit_eV_per_atom": -1.003, "band_gap_with_spin_orbit_eV": 0.99, "dimensions_of_bonding": 3, "is_polar": false, "nearest_neighbours_Å": {"Cr–S": 2.35, "Tl–S": 3.34}, "neighbours": {"Tl": "10 S (4 at 3.34, 4 at 3.53 and 2 at 3.58 Å) and 2 Tl at 3.48 Å", "Cr1": "6 S (4 at 2.38 and 2 at 2.40 Å) [CrS₆ octahedron, angles 86 to 94°]", "Cr2 and Cr3": "6 S at 2.35 to 2.51 Å and 1 Cr at 2.97 Å [CrS₆ octahedron, angles 84 to 95°]", "S1": "4 Cr (1 at 2.37, 2 at 2.38 and 1 at 2.44 Å) and 1 Tl at 3.58 Å", "S2": "5 Cr (1 at 2.43, 2 at 2.49 and 2 at 2.51 Å)", "S3 and S4": "3 Cr at 2.35 to 2.40 Å and 2 Tl at 3.34 to 3.53 Å"}, "lowest_mixture_of_other_formulas": [{"formula": "TlCr3S5", "space_group": "C2/m", "share_of_atoms": 0.643, "formation_energy_eV_per_atom": -0.988, "structure_is_from": "the Materials Project"}, {"formula": "Cr2S3", "space_group": "R-3", "share_of_atoms": 0.357, "formation_energy_eV_per_atom": -1.044, "structure_is_from": "the Materials Project"}], "energy_above_that_mixture_meV_per_atom": -7}, "notes_on_the_results": {"notes": ["A learned potential took the relaxation's first steps, and DFT finished it. Its relaxation looked for no distortion of lower symmetry, except any that an order of spins or orbitals brings. A separate calculation of its harmonic phonons, in the same method, gave an imaginary mode. That may mean that the crystal would distort at 0 K, but in a metal or a magnet it can also be only an error of that calculation. These values are for the structure as given.", "Through its 10 S, Tl shares faces with 2 Tl and 2 Cr, edges with 6 Cr, and corners with 14 Cr. Through its 6 S, Cr1 shares edges with 4 Tl and 6 Cr, and corners with 4 Cr (Cr–S–Cr 131°). Through its 6 S, Cr2 shares a face with 1 Cr, edges with 1 Tl and 6 Cr, and corners with 3 Tl and 4 Cr (Cr–S–Cr 129 to 132°). Through its 6 S, Cr3 shares faces with 1 Tl and 1 Cr, edges with 4 Cr, and corners with 4 Tl and 6 Cr (Cr–S–Cr 129 to 132°).", "Another structure of this formula, one built by analogy with a form of InCr₅S₈, in space group Cm, lies 1 meV per atom below the crystal, which counts as a tie, and has nearly the same volume.", "The relaxed crystal is itself among the listed phases, one from the Materials Project, and the Materials Project or the COD lists a sample in its space group.", "Against the structure on which the magnetic orders were first compared, the lowest one's relaxation strains the crystal by up to 1.4% and shifts atoms by up to 0.09 Å.", "Without a U, the gap in r²SCAN of a compound with moments on an open d shell can be several times too narrow."]}, "run_times": {"relaxation_and_ground_state": ["Our DFT code, r²SCAN single point, 2 runs (14 atoms): 12 s (80 k-points, light settings) and 17 s (60 k-points, spin-polarised) on 4 vCPUs (AMD EPYC).", "Our DFT code, r²SCAN single point, 34 runs (spin-polarised): from 6 s (14 atoms, 80 k-points, light settings) to 18 s (14 atoms, 192 k-points) on 16 vCPUs (AMD EPYC), summing to 6.3 min.", "Our DFT code, r²SCAN relaxation, 10 runs (spin-polarised): from 8 s (14 atoms, 96 k-points, 2 steps) to 40 s (28 atoms, 40 k-points, 7 steps) on 16 vCPUs (AMD EPYC), summing to 3.9 min.", "Our DFT code, r²SCAN single point with band energies, 3 runs (28 atoms, spin-polarised): from 14 s (12 k-points, bands at 12 k-points) to 37 s (96 k-points, bands at 35 k-points) on 16 vCPUs (AMD EPYC), summing to 88 s.", "Our DFT code, r²SCAN+SOC single point with band energies (28 atoms, 12 k-points, bands at 12 k-points): 2.7 min on 16 vCPUs (AMD EPYC).", "Together these used 3.9 vCPU-hours."]}}